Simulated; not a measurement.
{"formula": "Tl5ICl8", "space_group": "I-4", "property": "Bader charges", "method": {"name": "r²SCAN+rVV10, with Bader's analysis of the density", "program": "our DFT code", "known_error": "In our tests on over 100 crystals, our DFT code's and VASP's mean charges of an element differed by 0.01 e in the median, and by about 0.3 e at most, in perchlorates, where our DFT code's match a calculation with all the electrons."}, "notes": ["Sites are numbered by element in the order of the structure's list, and are given only where an element's atoms differ by 0.05 e or more.", "A Bader charge is not an oxidation state: in a salt it's usually smaller, and in an alloy it also counts how the atoms share the space.", "Our own script averages the atoms' charges, and gives any maximum of the density on a bond between two like atoms of a non-metal or metalloid to those atoms.", "The values leave out spin–orbit coupling.", "The remaining notes are on the crystal's structure and ground state.", "The gap of a halide in r²SCAN+rVV10 is typically 25 to 35% too narrow, by our tests.", "With spin–orbit coupling a gap in r²SCAN+rVV10 is usually too narrow, so it needn't be nearer the real one than the gap without."], "values": {"mean_charges_e": {"Tl": 0.73, "I": 1.15, "Cl": -0.6}, "charges_of_unlike_sites_e": {"Cl1": -0.5, "Cl2": -0.7}, "mean_basin_volumes_Å3": {"Tl": 31.1, "I": 27.0, "Cl": 29.3}}, "structure": {"cell": {"a": 9.084, "c": 10.107}, "sites": [["Tl", "2a", 0, 0, 0], ["Tl", "8g", 0.102, 0.2621, 0.6032], ["I", "2c", 0, 0.5, 0.25], ["Cl", "8g", 0.0604, 0.2283, 0.2551], ["Cl", "8g", 0.0741, 0.3108, 0.8973]], "relaxed_in": "r²SCAN+rVV10", "starting_structure": "a calculated one from the Alexandria database"}, "ground_state": {"method": "r²SCAN+rVV10", "program": "our DFT code", "energy_above_hull_meV_per_atom": 77, "magnetic_order": "none"}, "run_times": {"this_property": ["Our DFT code, r²SCAN+rVV10 single point with Bader charges (14 atoms, 96 k-points): 63 s on 4 vCPUs (Intel Xeon)."]}}